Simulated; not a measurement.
{"formula": "TiO2", "space_group": "Pbca", "property": "Bader charges", "method": {"name": "r²SCAN, with Bader's analysis of the density", "program": "our DFT code", "known_error": "In our tests on over 100 crystals, our DFT code's and VASP's mean charges of an element differed by 0.01 e in the median, and by about 0.3 e at most, in perchlorates, where our DFT code's match a calculation with all the electrons."}, "notes": ["A Bader charge is not an oxidation state: in a salt it's usually smaller, and in an alloy it also counts how the atoms share the space.", "Our own script averages the atoms' charges, and gives any maximum of the density on a bond between two like atoms of a non-metal or metalloid to those atoms.", "The remaining notes are on the crystal's structure and ground state.", "The gap in r²SCAN is typically 20 to 30% too narrow, by our tests."], "values": {"mean_charges_e": {"Ti": 2.37, "O": -1.18}, "mean_basin_volumes_Å3": {"Ti": 6.9, "O": 12.6}}, "structure": {"cell": {"a": 5.136, "b": 9.188, "c": 5.453}, "sites": [["Ti", "8c", 0.1382, 0.129, 0.0945], ["O", "8c", 0.0354, 0.7303, 0.11], ["O", "8c", 0.1829, 0.5102, 0.3509]], "relaxed_in": "r²SCAN", "starting_structure": "a measured one from the Crystallography Open Database"}, "ground_state": {"method": "r²SCAN", "program": "our DFT code", "energy_above_hull_meV_per_atom": 0, "magnetic_order": "none"}, "run_times": {"this_property": ["Our DFT code, r²SCAN single point with Bader charges (24 atoms, 150 k-points): 23 s on 4 vCPUs (AMD EPYC)."]}}